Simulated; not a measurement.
{"material": "amorphous Hf₇₈Si₂₂ oxynitride with 50% N", "nominal_atomic_percent": {"Hf": 30.0, "N": 30.77, "O": 30.77, "Si": 8.46}, "how_its_cells_were_made": "The learned potential PET-MAD-S 1.6 cooled 6 melts of about 102 atoms (starting temperature 4100 to 4500 K) at 91 to 99 K/ps, with its pressure corrected to DFT's, to 45% of their starting temperature, and then to 300 K in a few ps. VASP, in r²SCAN+rVV10 without spin, then relaxed each glass's atoms and volume at 0 K. Springs kept the hot anions from pairing. So fast a quench leaves more disorder than a real glass has, and the composition may really crystallise or unmix.", "cell": "Number 2 of 6. One cell's values scatter about the glass's.", "atoms_in_the_cell": {"Hf": 30, "N": 30, "O": 31, "Si": 8}, "structure": {"method": "A learned potential's quench, last relaxed in r²SCAN+rVV10 by our DFT code.", "cubic_cell_side_angstrom": 10.721, "positions_angstrom": {"Hf": [[0.84, 10.64, 8.84], [1.84, 3.2, 3.98], [3.73, 0.17, 3.31], [10.54, 2.54, 7.05], [6.72, 7.62, 7.0], [9.74, 1.07, 3.47], [2.02, 3.32, 9.34], [4.75, 6.13, 0.27], [10.46, 5.47, 9.33], [10.04, 5.11, 4.2], [7.97, 6.75, 1.9], [4.98, 7.79, 2.9], [3.41, 8.53, 5.72], [1.63, 5.3, 6.51], [4.14, 0.96, 10.45], [2.38, 8.51, 0.47], [9.09, 8.65, 10.16], [4.95, 2.16, 5.72], [4.84, 5.36, 4.9], [0.18, 3.48, 1.15], [7.37, 1.56, 8.09], [7.31, 0.7, 1.35], [5.89, 9.08, 10.31], [1.87, 0.51, 5.99], [4.85, 4.45, 8.04], [4.8, 3.17, 2.55], [1.03, 0.41, 1.18], [2.15, 6.19, 3.04], [6.72, 10.26, 4.66], [7.67, 4.53, 6.65]], "N": [[5.39, 10.51, 1.08], [0.69, 4.67, 2.74], [4.09, 7.96, 9.8], [8.67, 5.96, 5.6], [8.51, 5.26, 8.3], [3.46, 7.08, 1.64], [1.57, 9.42, 7.17], [6.18, 3.75, 4.43], [4.92, 9.39, 4.17], [1.16, 4.67, 10.61], [5.5, 0.09, 9.02], [7.57, 8.54, 5.41], [0.54, 3.84, 5.43], [6.2, 7.48, 1.07], [1.51, 1.55, 7.77], [3.42, 4.45, 3.45], [5.89, 5.79, 6.73], [9.54, 1.45, 1.17], [6.47, 0.5, 6.5], [9.62, 1.3, 8.82], [3.63, 7.01, 4.44], [6.08, 3.01, 7.46], [7.35, 7.89, 8.94], [9.47, 7.3, 3.5], [7.99, 0.14, 3.22], [8.82, 6.5, 10.66], [2.5, 10.52, 10.19], [3.59, 4.2, 6.4], [0.68, 4.19, 8.01], [3.06, 1.71, 4.66]], "O": [[1.56, 7.34, 9.68], [0.18, 9.69, 0.03], [9.06, 8.52, 1.49], [10.09, 9.03, 8.4], [10.69, 10.01, 2.88], [2.97, 7.01, 7.25], [3.65, 1.75, 1.72], [8.92, 2.96, 3.98], [8.28, 4.87, 2.67], [9.47, 3.66, 10.4], [0.93, 7.7, 1.95], [3.92, 0.45, 6.72], [0.34, 6.73, 7.55], [1.24, 2.05, 10.71], [6.16, 5.5, 9.59], [5.45, 1.25, 3.95], [8.54, 2.67, 6.75], [3.97, 2.78, 9.46], [1.04, 6.32, 4.82], [3.42, 5.47, 9.28], [10.15, 8.43, 5.79], [7.44, 1.92, 10.19], [0.02, 1.11, 5.34], [2.4, 9.82, 4.6], [4.99, 4.38, 1.1], [2.49, 9.96, 1.99], [5.08, 8.86, 7.02], [0.89, 1.93, 2.67], [6.2, 6.43, 3.57], [7.77, 10.01, 10.6], [6.87, 2.65, 2.13]], "Si": [[7.65, 6.19, 9.41], [7.52, 3.55, 3.34], [9.11, 2.03, 10.29], [2.98, 7.05, 8.89], [10.32, 8.45, 2.54], [0.24, 8.33, 7.18], [8.93, 7.58, 5.09], [5.21, 10.49, 7.43]]}}, "density": {"method": "The volume that VASP's r²SCAN+rVV10 gave after the learned potential's quench.", "known_error": "It was 4% from the measured density (root mean square) in 45 oxide glasses and dense films.", "g_per_cm3": 8.75}, "thermal_conductivity": {"method": "Calculated by the harmonic theory of Allen and Feldman, in r²SCAN+rVV10 without spin, by our plane-wave PAW DFT code. That relaxed the cell's atoms again at its volume, to 0.003 eV/Å, and found its force constants by perturbation theory, at 500 eV and Γ. They were interpolated to 4×4×4 wavevectors, with the long-ranged forces of the Born charges. A mode's diffusivity sums its couplings to the others by the heat flux, and we gave that sum's delta function a Gaussian's standard deviation of 1.3 meV, which is four spacings of the lower half of the modes. The modes have Bose–Einstein statistics, and the structure is frozen at every temperature. Anharmonicity, the long free paths of sound waves, any electrons' heat and a film's interfaces are left out.", "known_error": "It usually reads low, and it failed its check on films. For about 55 bulk oxide glasses at room temperature, it gave a median 0.8 of the measured value, and 0.65 to 1.1 for eight in ten. About a quarter of those were measured as diffusivities, which we multiplied by our own heat capacities. For 19 oxide and nitride films the median was 0.8 too, but that range was 0.5 to 1.6, and it predicted the changes between one laboratory's films no better than assuming none. In–Zn and In–Ga–Zn oxides read 0.45 to 0.75, and no oxide of Hf or Zr could be checked. Other temperatures are nearly unchecked, and the cold values can be much lower still, as Si₃N₄'s was at 100 K.", "at_300_k_w_per_m_k": 0.713, "along_x_y_and_z_at_300_k_w_per_m_k": [0.676, 0.702, 0.761], "by_temperature_w_per_m_k": {"100 K": 0.347, "150 K": 0.474, "200 K": 0.575, "250 K": 0.654, "300 K": 0.713, "400 K": 0.791, "500 K": 0.836, "600 K": 0.864}}, "dielectric_response": {"method": "Perturbation theory in r²SCAN+rVV10 by our DFT code, on a shifted 2×2×2 mesh, with the ions' part from the harmonic modes at Γ. One soft mode can dominate that part in a cell.", "known_error": "These weren't themselves checked against measurements. In 356 oxide cells both constants were a median 2% above those of a method in VASP, whose static constant erred by about 25% against measured oxides. That one was 1.6 to 1.8 times too high for five of nine films with much La or Zr, and only 0.4 to 0.6 of the four highest measured constants, those of Nb₂O₅, SrTa₂O₆, LaLuO₃ and a bismuth borate.", "electronic_dielectric_constant": 5.41, "static_dielectric_constant": 21.4, "mean_born_charges_e": {"Hf": 4.8, "N": -3.13, "O": -2.5, "Si": 3.42}}, "run_times": ["r²SCAN+rVV10 relaxation, perturbation theory with a field and Allen–Feldman sums in our DFT code (99 atoms): 954 s on 16 vCPUs (AMD EPYC)."]}